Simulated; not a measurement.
{"formula": "La3In2Ga4", "space_group": "C2/m", "property": "optical response and colour of a metal", "method": {"name": "r²SCAN", "program": "dft", "known_error": "In our tests on 21 metals, its reflectance near 633 nm missed the measured one by 4 percentage points in the median, but by 19 to 28 in copper, TiN and AuAl₂, and in an earlier test by 38 in VN."}, "notes": ["The spectrum is that of independent particles, without local fields or spin–orbit coupling. The free electrons' damping isn't calculated, but taken as 0.1 eV. The transitions between bands are smeared by 0.1 eV, and their lifetimes, which would smooth peaks and dips, are left out.", "A reflectance is a flat surface's at normal incidence, and the colour is that of its mirror reflection in daylight. They and ε are means over polarisations. The film is free-standing and has that mean ε, and the sunlight is AM1.5G. The sphere is far smaller than the wavelength, and a value for a range is a mean over photon energy.", "r²SCAN misplaces the f levels of La, so the transitions from or to them are unreliable.", "The lowest plasmon is taken as the first energy at which ε₁ rises through zero with an ε₂ under 2, or under 5 if that zero is sharp. The strongest peak of energy loss can lie far higher. Over 8 eV ε₁ often grazes zero, so the plasmon can be many eV wide, and another zero could have counted. Its energy hasn't been tested against measurement."], "values": {"unscreened_plasma_energy_of_free_electrons_eV": 3.16, "least_unscreened_plasma_energy_over_polarisations_eV": 2.67, "polarisation_of_plasmon_and_onset": "in the direction in which the crystal conducts best", "lowest_plasmon_eV": 12.45, "interband_onset_eV": null, "reflectance_percent": {"450 nm": 48, "550 nm": 45, "633 nm": 46, "650 nm": 46}, "permittivity_at_633_nm": {"ε1": 4.1, "ε2": 16}, "interband_ε2": {"0.5 eV": 23, "0.75 eV": 13, "1 eV": 16, "1.25 eV": 27, "1.5 eV": 25, "2 eV": 16, "3 eV": 14, "5 eV": 9.4}, "colour_CIELAB": {"L*": 73, "a*": 1, "b*": -2, "C*": 2}, "sunlight_absorbed_by_an_opaque_piece_percent": 50, "daylight_through_a_10_nm_film_percent": 28, "width_of_hyperbolic_range_eV": 0.0, "absorption_of_a_small_sphere_in_water_um2_per_um3": {"400 to 700 nm": 14, "700 to 1350 nm": 5.2}, "mean_interband_ε2_from_800_to_2500_nm": 20}, "structure": {"cell": {"a": 11.863, "b": 4.447, "c": 8.974, "beta": 100.13}, "sites": [["La", "2a", 0, 0, 0], ["La", "4i", 0.3338, 0, 0.3322], ["In", "4i", 0.3919, 0, 0.7266], ["Ga", "4i", 0.0672, 0, 0.4101], ["Ga", "4i", 0.2839, 0, 0.9607]], "relaxed_in": "r²SCAN", "starting_structure": "a calculated one from the Alexandria database"}, "ground_state": {"method": "r²SCAN", "program": "dft", "energy_above_hull_meV_per_atom": 35, "magnetic_order": "none"}, "notes_on_the_results": {"notes": ["The free electrons' plasma energy is 3.16 eV (3.5 along b, 3.3 at 38° from c and 2.7 at 48° from a). The plasmon is given for light polarised in the direction in which the crystal conducts best. That polarisation's ε₁ first rises through zero at 0.71 eV, but with an ε₂ of 15 that is too damped to count as a plasmon. The lowest zero that is sharp, or has little loss, is the plasmon at 12.45 eV.", "Up to 8 eV, the mean ε₂ of the transitions between bands has a local peak of 31 at 1.4 eV. For light polarised in the direction in which the crystal conducts best, the ε₂ of the transitions between bands is already over 1 at 0.3 eV, the lowest energy that is looked at, so no onset is given. A clear window, in which it stays under 1 just above the plasmon, is looked for only where the plasmon lies under 5 eV.", "At 633 nm, depending on the polarisation, the reflectance runs from 41 to 48%, a contrast of 7 points.", "The absorption of a small sphere of it in water has no strong, clear peak between 0.5 and 5 eV, but rises to 54 μm² per μm³ by 5 eV. The sphere's plasmon needs ε₁ near −3.5 and a small ε₂.", "From 2.82 eV to 4.27 eV, ε₁ is negative for one polarisation and positive for another, and that is the widest of several such stretches. But to count as hyperbolic it has to be larger in size than ε₂ in both, and no such range is 0.05 eV wide. Within that stretch it comes nearest at 3.44 eV, where ε is −2.6 + 12i along b and 2.2 + 11i at 42° from a."]}, "run_times": {"this_property": ["r²SCAN single point with independent-particle optics (9 atoms, 288 k-points, 144-point k-mesh for the optics, 158 bands, k·p interpolation between the k-points): 52 s on 16 vCPUs (AMD EPYC)."]}}